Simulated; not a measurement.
{"formula": "Ti4RuBi2", "space_group": "I4/mcm", "property": "magnetic ground state among collinear orders", "method": {"name": "r²SCAN", "program": "dft", "known_error": "On metals with no moment on V to Ni or in an f shell in our tests, it told rightly whether a magnet has a net moment or is an antiferromagnet in 4 of 7, gave moments to 7 of 18 that have no magnetic order, and made weak magnets' moments several times too large. Its competing phases and elements may have used any of our builds. Put on one zero, their energies agreed within 0.13 meV per atom in nine of ten, but about one magnetic run in fifty ended in another state."}, "notes": ["The moments are spins alone, and a site's is that within a sphere whose radius is about 0.4 of its atom's shortest bond.", "The values with spin–orbit coupling rest on a further run, with no atom moved and the spins started along c. All the others leave it out.", "The polarisation is averaged over about 0.1 eV.", "r²SCAN can give a metal moments that are too large, or that the real one lacks, and can choose the wrong order."], "caution": "Some of these results are doubtful; see the notes after them.", "values": {"magnetic_order": "ferromagnetic", "kind_of_order_is_decided_in_this_method": false, "net_moment_μB_per_formula_unit": 2.0, "magnetisation_T": 0.16, "site_moments_μB": {"Ti": 0.41, "Ru": -0.07, "Bi": -0.06}, "spin_polarisation_at_fermi_level_percent": 92, "with_spin_orbit": {"sizes_of_spin_moments_μB": {"Ti": 0.42}, "net_spin_moment_μB_per_formula_unit": 2.05}, "without_it_on_the_same_k_points": {"sizes_of_spin_moments_μB": {"Ti": 0.41}, "net_spin_moment_μB_per_formula_unit": 2.0}, "list_of_orders": [{"order": "parallel spins", "energy_meV_per_magnetic_atom": 0}, {"order": "spins opposed in none of the Ti–Ti pairs at 3.12 Å, all at 3.28 Å and 2/3 at 4.52 Å", "energy_meV_per_magnetic_atom": 14.2}, {"order": "spins opposed in half of the Ti–Ti pairs at 3.12 Å, none at 3.28 Å and 2/3 at 4.52 Å", "energy_meV_per_magnetic_atom": 14.3}, {"order": "spins opposed in half of the Ti–Ti pairs at 3.12 Å, none at 3.28 Å and none at 4.52 Å", "energy_meV_per_magnetic_atom": 15.2}]}, "structure": {"cell": {"a": 10.552, "c": 5.176}, "sites": [["Ti", "16k", 0.0823, 0.1983, 0], ["Ru", "4a", 0, 0, 0.25], ["Bi", "8h", 0.1418, 0.6418, 0]], "relaxed_in": "r²SCAN", "starting_structure": "a calculated one from the Open Quantum Materials Database"}, "ground_state": {"method": "r²SCAN", "program": "dft", "energy_above_hull_meV_per_atom": 84}, "notes_on_the_results": {"notes": ["By their coarse meshes of k-points, the list's energies can be several meV off.", "The magnetic order is undecided, since the lowest states are too close to rank with confidence. One of them has opposed spins and no net moment, and the values are for another.", "This is the lowest state found from 11 collinear starts. The list's distances and energies, per Ti, are from rougher runs with fewer k-points, on the structure relaxed from parallel spins. With the two compared states relaxed and with the full k-points, the best other state (spins opposed in half of the pairs at 3.12 Å, all at 3.28 Å and 2/3 at 4.52 Å) lies 2.8 meV per Ti higher. The list leaves out further states, from +17.5 up.", "The best other state, which lay at +19.7 meV per Ti in the rougher runs, has relaxed into a structure that differs from the ground state's by a strain of up to 3.2% and shifts of up to 0.05 Å. A start with parallel spins that is relaxed from there reaches no clearly lower form."]}}